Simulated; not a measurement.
{"formula": "CdZnTe2", "space_group": "Cm", "property": "electronic permittivity and Born charges", "method": {"name": "HSE06 perturbation theory, with the ions held, on the structure from r²SCAN+rVV10", "program": "dft", "known_error": "In our tests of HSE06 on 19 crystals without moments, the electronic permittivity was typically 2% from the measured one, and at worst 35% too low."}, "notes": ["Those differ slightly, which adds to the error of any difference between the runs, and can by itself fail a check.", "The structure's stability wasn't tested in HSE06.", "The values leave out spin–orbit coupling.", "The remaining notes are on the crystal's structure and ground state.", "The gap in r²SCAN+rVV10 is typically 20 to 30% too narrow, by our tests.", "With spin–orbit coupling a gap in r²SCAN+rVV10 is usually too narrow, so it needn't be nearer the real one than the gap without."], "caution": "Some of these results are doubtful; see the notes after them.", "values": {"electronic_permittivity": null, "refractive_index": null, "principal_refractive_indices": null, "birefringence": null, "reflectance_below_the_gap": null, "electronic_polarisability_Å3_per_formula_unit": null, "electronic_permittivity_tensor": null, "born_charges_e": null}, "structure": {"cell": {"a": 14.74, "b": 4.433, "c": 7.747, "beta": 99.74}, "sites": [["Cd", "2a", 0, 0, 0], ["Cd", "2a", 0.2449, 0, 0.7371], ["Zn", "2a", 0.4938, 0, 0.4858], ["Zn", "2a", 0.7488, 0, 0.2468], ["Te", "2a", 0.1938, 0, 0.0712], ["Te", "2a", 0.4383, 0, 0.7911], ["Te", "2a", 0.6753, 0, 0.5347], ["Te", "2a", 0.9306, 0, 0.3174]], "relaxed_in": "r²SCAN+rVV10", "starting_structure": "a calculated one from the Alexandria database"}, "ground_state": {"method": "r²SCAN+rVV10", "program": "dft", "energy_above_hull_meV_per_atom": 8, "magnetic_order": "none"}, "notes_on_the_results": {"notes": ["The numbers that follow are only as calculated, and are too unsure to count as results. The response to a field didn't converge with the k-points of our usual mesh, nor with those of a finer one.", "Electronic permittivity ε∞, with the ions held: 7.12 along b, and from 7.14 to 7.21 in the plane of a and c, with a mean of 7.16. Well below the gap and above the vibrations, the mean gives a refractive index of 2.676, and the birefringence is 0.017.", "Born charges in e, as means over directions, with their range over an element's sites: Cd +2.16 to +2.17, Zn +2.07 to +2.08, Te −2.13 to −2.10.", "Where the gap without exact exchange is narrow or closed, as it is here, HSE06's electronic permittivity can be far off."]}, "run_times": {"this_property": ["HSE06 single point (8 atoms, 36 k-points): 24 s on 16 vCPUs (AMD EPYC).", "HSE06 DFPT permittivity and Born charges with their ground state, 2 runs (8 atoms): 12 min (36 k-points) and 33 min (128 k-points) on 32 vCPUs (AMD EPYC).", "r²SCAN DFPT permittivity and Born charges with their ground state (8 atoms, 36 k-points): 73 s on 16 vCPUs (AMD EPYC).", "r²SCAN DFPT permittivity and Born charges with their ground state, 2 runs (8 atoms): 27 s (128 k-points) and 2.3 min (96 k-points, 432-point k-mesh for the density and further k-points of its own for the field's response) on 16 vCPUs (AMD EPYC).", "Together these used 25 vCPU-hours."]}}